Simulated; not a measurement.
{"formula": "ZnZrN2", "space_group": "P3m1", "property": "point defect", "of": {"defect": "Zn vacancy"}, "method": {"name": "r²SCAN supercell at one k-point, searched from several starting structures in PBEsol, corrected for its size, and set against HSE06's band edges", "program": "VASP 6.6.1, with our DFT code for the band edges and the permittivity, and pydefect 0.10.1 for the correction", "known_error": "This sort of defect wasn't checked systematically, but donors' levels deeper than 0.1 eV were 0.4 eV from measured ones on average, and anion vacancies' 0.6 eV; formation energies were 0.5 eV off for Schottky and Frenkel pairs, nearly all in halides, and a like calculation of neutral oxygen vacancies was 0.8 eV off."}, "notes": ["Charges from +4 to −2 were calculated, in a supercell of 72 atoms whose images lie 9.8 Å apart. There, at one mean-value k-point, away from Γ, VASP relaxed 29 defect structures with PBEsol, and then, with r²SCAN, the best at each charge that the defect held. A relaxation stops, often at its first step in the second functional, once it is predicted to gain under 4 meV more in the first or 8 meV in the second, and that gain is counted. One that runs out of steps may have up to 50 meV left. The size correction (after Kumagai and Oba) uses a static permittivity of 14 to 48 by axis.", "At a charge of 0 or above, the vacancy's holes can bond the anions around it in many ways. So further starting structures brought those anions together, or moved one towards the empty site. The most promising new structures, if any, were also relaxed in r²SCAN, and count where it finds them clearly lower. A still lower one isn't ruled out.", "The remaining notes are on the crystal's structure and ground state.", "The gap in r²SCAN is typically 20 to 30% too narrow, by our tests."], "caution": "Some of these results are doubtful; see the notes after them.", "structure": {"cell": {"a": 3.279, "c": 5.274}, "sites": [["Zn", "1a", 0, 0, 0], ["Zr", "1b", "1/3", "2/3", 0.4479], ["N", "1a", 0, 0, 0.6332], ["N", "1c", "2/3", "1/3", 0.1898]], "relaxed_in": "r²SCAN", "starting_structure": "a calculated one from the Materials Project"}, "values": {"host_band_gap_eV": 3.21, "stable_charges": null, "transition_levels": [{"charges": "-1/-2", "above_valence_band_eV": null, "below_conduction_band_eV": null}], "formation_energy_with_fermi_level_at_valence_band_top_eV": {"+4": -0.07, "-1": null, "-2": 4.94}, "formation_energy_with_fermi_level_in_mid_gap_eV": 1.73, "growth_for_these_energies": {"chemical_potentials_from_elements_at_0_K_eV": {"Zn": 0.0}, "in_equilibrium_with": ["elemental Zn", "solid Zr₃N₄ from the Materials Project"]}}, "ground_state": {"method": "r²SCAN", "program": "our DFT code", "energy_above_hull_meV_per_atom": 0, "magnetic_order": "none"}, "notes_on_the_results": {"notes": ["Aligned by the mean electrostatic potential, HSE06's valence-band top lies 0.52 eV below r²SCAN's, and its conduction-band bottom 0.21 eV above r²SCAN's, whose gap is 2.48 eV with the supercell's settings. Unless it is said below, a deep level stays put while those edges move, so its depth changes by that edge's shift.", "At a charge of −2, its 4 nearest N (at first 1.93 to 2.14 Å away) move about 0.1 Å outwards. At a charge of +4, one N atom nearby moves 1.9 Å, into the empty site, and then has 1 N at 1.13 Å.", "By these energies the crystal can't form from N₂ at 1000 K and 1 bar (−1.03 eV for N), so the growth that needs the least of that gas is taken, whether or not it is the best.", "The following capture's numbers are only for information, and aren't settled, since the energy of one of its two charges isn't. At a charge of +4 the defect can capture an electron from the conduction-band bottom, which frees 2.01 eV. The atoms then move, by 2.5 amu^½ Å in mass-weighted distance, and give 0.48 eV to phonons, so the emission peaks at 1.53 eV. Of that relaxation, 0.20 eV is the correction for the cell's size, mostly for the ions' polarisation beyond it. The motion and its forces are only those within the cell. By the forces that set off that motion, the phonons' mean energy is 76 meV, and so the Huang–Rhys factor is 6.3. That makes the band 0.45 eV wide at half its height in the cold, and 0.47 eV at 300 K. The two states' parabolas cross 1.2 eV up, which is the classical barrier to capture without light. Any error in HSE06's gap passes into these energies. This capture is at the level (+4/+3), 1.20 eV above the valence-band top and 2.01 eV below the conduction-band bottom. That isn't among the levels above, since the state at a charge of +3 misses being stable by 0.36 eV where it comes nearest. In that state, with one unpaired electron and 37% of the atoms' spin on two N, one N atom nearby moves 2.1 Å, into the empty site, and then has 1 N at 1.15 Å.", "These further numbers aren't settled. A state at a charge of −1 isn't counted, since a carrier might trap itself more deeply. If it is counted, then by r²SCAN's own states, at +4, +3, +2, +1, 0, −1 and −2, (−1/−2) lies 3.08 eV inside the valence band, (+4/−2) lies 0.84 eV above the valence-band top and the metastable (0/−1) lies 0.82 eV below the conduction-band bottom. A level so far inside a band says little of the defect, since one of its two states is then far from the lowest at its charge. At a charge of −1 the search for a trapped hole found one that is bound by 0.05 eV, but only 21% of it lies on its leading atom. The distortion that traps the hole costs 0.41 eV, so that its light would peak at 2.75 eV.", "With the Fermi level at the valence-band top, N on Zn's site and a distant vacancy of N together cost 0.7 eV less, so there this vacancy may turn into such a pair. Whether a charge more positive than −1 is stable isn't known, since that turns on an energy that this method can't give.", "These numbers aren't settled, and are only for information. The charges that came out stable are +4 and −2. With the Fermi level at the valence-band top, the formation energy came out at 1.12 eV at a charge of +3, 2.42 eV at +2, 4.11 eV at +1 and 4.91 eV or less at −1. A bound isn't a run's energy, but that of the next charge with a weakly bound carrier added. Counted from the valence-band top, the runs put the level (+4/−2) at 0.84 eV.", "With the Fermi level less than 0.74 eV below the conduction-band bottom its energy is below zero, so it would form until it had pushed the Fermi level back.", "Only the nearest neighbours are listed, so longer bonds may be left out. HSE06 often makes so wide a gap too narrow, by a few tenths of an eV or, in the widest, by over 2 eV, so levels may lie further from one edge or both than is given, and one just inside the true gap may be missed. The edges' error also passes into the formation energies of charged states, and of those with a shallow or localised carrier."]}, "run_times": {"this_property": ["Our DFT code, r²SCAN single point (4 atoms, 240 k-points): 5 s on 4 vCPUs (AMD EPYC).", "Our DFT code, HSE06 single point with band energies, 2 runs (4 atoms, 240 k-points): 15 s (bands at 1 k-point) and 16 s (bands at 2 k-points) on 16 vCPUs (AMD EPYC).", "Our DFT code, r²SCAN single point with band energies (4 atoms, 450 k-points, bands at 4 k-points): 5 s on 4 vCPUs (AMD EPYC).", "Our DFT code, r²SCAN DFPT Γ-point phonons, permittivity and Born charges with their ground state (4 atoms, 240 k-points, further k-points of its own for the field's response): 20 s on 4 vCPUs (AMD EPYC).", "pydefect, finite-size charge corrections, 35 runs: 2 to 3 s each on 4 vCPUs, summing to 81 s.", "Its runs, timed or not, include those on the perfect crystal, and any on an element, but not those behind its hull of competing phases."]}}